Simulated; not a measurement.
{"formula": "SrPd2F8", "space_group": "C2/m", "property": "phonon spectrum", "method": {"name": "harmonic phonons by finite displacements in r²SCAN", "program": "Our DFT code for the forces and phonopy 4.13 for the interpolation, with our own scripts for the force constants and sums", "known_error": "In our tests of r²SCAN, 11 of 136 crystals with a measured structure had an imaginary mode, and in 7 crystals whose lowest mode was at 20i to 73i cm⁻¹, VASP's lay within 9 cm⁻¹ of it."}, "notes": ["The force constants are from frozen waves at 8 distinct wavevectors, on a superlattice that is at least 8 Å across.", "Its magnetic state has less symmetry than its space group, as has any distortion that comes with it, which can split modes, and where it makes two kinds of one named point, the softer is listed.", "The LO–TO splitting is from Born charges and ε∞ found by perturbation theory in our DFT code with PBEsol+U, on the crystal as relaxed in PBEsol+U, with a U of 3.5 eV on Pd, so the longitudinal modes and the highest frequency are less sure than the rest.", "The optical frequencies at Γ are without the shift of the longitudinal modes.", "The zone's boundary is listed only where a wave doubles the cell.", "A negative frequency is an imaginary one.", "Wavevectors q are in the reciprocal axes of the conventional cell.", "The remaining notes are on the crystal's structure and ground state.", "r²SCAN can choose the wrong magnetic order, or give one to a crystal that really has none."], "caution": "Some of these results are doubtful; see the notes after them.", "values": {"has_imaginary_modes": true, "most_imaginary_frequency_cm-1": -37, "most_imaginary_at": "q = (1, 0, 0)", "highest_frequency_cm-1": 650, "optical_frequencies_at_gamma_cm-1": [85, 90, 92, 111, 117, 118, 122, 137, 138, 196, 197, 207, 227, 230, 234, 242, 246, 247, 265, 289, 308, 318, 405, 417, 524, 536, 555, 574, 577, 595], "highest_longitudinal_frequency_at_gamma_cm-1": 650, "frequencies_at_zone_boundary_cm-1": {"q = (1, 0, 0)": [-37, 39, 48, 60, 102, 103, 104, 106, 114, 129, 133, 157, 177, 210, 216, 224, 224, 237, 243, 243, 264, 270, 271, 308, 317, 409, 435, 525, 561, 569, 571, 584, 597], "q = (1/2, 1/2, 0)": [-11, 49, 56, 59, 76, 85, 102, 110, 121, 138, 161, 164, 170, 206, 218, 227, 231, 233, 239, 245, 254, 267, 286, 308, 318, 406, 424, 526, 534, 560, 574, 592, 640], "q = (1, 0, 1/2)": [19, 63, 77, 89, 90, 99, 105, 114, 123, 135, 148, 153, 178, 196, 216, 227, 229, 230, 246, 251, 252, 254, 273, 292, 300, 407, 410, 536, 546, 556, 562, 570, 578], "q = (1/2, 1/2, 1/2)": [28, 52, 67, 78, 89, 94, 97, 117, 131, 131, 156, 169, 174, 203, 214, 223, 234, 236, 240, 246, 251, 265, 272, 292, 298, 404, 405, 527, 534, 554, 563, 579, 599], "q = (0, 0, 1/2)": [48, 50, 64, 84, 86, 90, 92, 103, 122, 136, 152, 166, 168, 209, 218, 223, 235, 238, 242, 245, 256, 269, 276, 295, 297, 402, 403, 523, 536, 560, 569, 572, 575]}, "dispersion_cm-1": {"(ζ, 0, 0)": {"ζ = 0": [0, 0, 0, 85, 90, 94, 111, 118, 122, 132, 137, 138, 196, 197, 209, 227, 230, 239, 242, 246, 254, 265, 289, 308, 318, 405, 420, 524, 549, 574, 577, 595, 607], "ζ = 1/2*": [16, 29, 51, 74, 79, 93, 103, 111, 119, 130, 144, 151, 189, 196, 215, 218, 234, 235, 242, 246, 258, 265, 284, 308, 318, 408, 428, 524, 551, 570, 582, 587, 601], "ζ = 1": [-37, 39, 48, 60, 102, 103, 104, 106, 114, 129, 133, 157, 177, 210, 216, 224, 224, 237, 243, 243, 264, 270, 271, 308, 317, 409, 435, 525, 561, 569, 571, 584, 597]}, "(0, ζ, 0)": {"ζ = 0": [0, 0, 0, 85, 90, 92, 111, 117, 118, 132, 137, 138, 197, 207, 214, 230, 234, 240, 242, 246, 247, 266, 289, 308, 318, 405, 417, 524, 536, 555, 577, 595, 650], "ζ = 1/2*": [-30, 22, 53, 71, 84, 89, 101, 117, 124, 125, 160, 166, 168, 217, 221, 222, 226, 234, 239, 243, 261, 262, 284, 308, 317, 406, 424, 530, 531, 560, 577, 592, 640], "ζ = 2/3*": [-42, 29, 65, 74, 79, 91, 102, 119, 125, 128, 142, 163, 172, 216, 221, 221, 222, 237, 241, 242, 260, 267, 280, 308, 317, 407, 429, 527, 541, 561, 574, 590, 627], "ζ = 1": [-37, 39, 48, 60, 102, 103, 104, 106, 114, 129, 133, 157, 177, 210, 216, 224, 224, 237, 243, 243, 264, 270, 271, 308, 317, 409, 435, 525, 561, 569, 571, 584, 597]}, "(0, 0, ζ)": {"ζ = 0": [0, 0, 0, 85, 90, 98, 111, 118, 118, 122, 137, 138, 196, 197, 209, 227, 230, 235, 242, 246, 248, 265, 289, 318, 367, 405, 417, 524, 536, 556, 574, 577, 595], "ζ = 1/4*": [31, 36, 63, 69, 92, 99, 100, 110, 116, 123, 144, 148, 188, 200, 219, 222, 231, 231, 248, 251, 257, 257, 286, 298, 342, 402, 412, 523, 535, 556, 573, 576, 583], "ζ = 1/2": [48, 50, 64, 84, 86, 90, 92, 103, 122, 136, 152, 166, 168, 209, 218, 223, 235, 238, 242, 245, 256, 269, 276, 295, 297, 402, 403, 523, 536, 560, 569, 572, 575]}}, "density_of_states": {"bin_width_cm-1": 40, "percent_of_modes": [3, 8, 14, 9, 5, 16, 13, 7, 1, 0, 6, 0, 0, 8, 9, 1, 0], "percent_imaginary": 0.8}, "mean_frequency_cm-1": null, "zero_point_energy_meV_per_atom": null, "vibrational_entropy_J_per_K_mol_atoms": null, "isochoric_heat_capacity_J_per_K_mol_atoms": null}, "structure": {"cell": {"a": 9.781, "b": 7.66, "c": 4.47, "beta": 97.59}, "sites": [["Sr", "2a", 0, 0, 0], ["Pd", "4i", 0.3818, 0, 0.7285], ["F", "4i", 0.1836, 0, 0.696], ["F", "4i", 0.4097, 0, 0.2351], ["F", "8j", 0.1159, 0.2487, 0.2634]], "relaxed_in": "r²SCAN", "starting_structure": "a calculated one from the Alexandria database"}, "ground_state": {"method": "r²SCAN", "program": "our DFT code", "energy_above_hull_meV_per_atom": 89, "magnetic_order": "antiferromagnetic"}, "notes_on_the_results": {"notes": ["There are imaginary modes at 3 of the 8 wavevectors that were calculated. The lowest calculated mode is 37i cm⁻¹ at the zone-boundary point q = (1, 0, 0). It has 40% of its kinetic energy on Pd, 30% on Sr and 29% on F. Sr moves furthest. So the crystal would distort at 0 K, unless zero-point motion prevents it. Heat can make such a structure stable, which harmonic phonons can't show.", "The sums over the modes don't count as values, since they need every mode to be real. With every imaginary mode, which is 0.8% of all, taken as a real one of the same size, the sums over the zone give a mean frequency of 259 cm⁻¹, a zero-point energy of 48.2 meV per atom, and at 298 K an entropy of 27.9 and a heat capacity of 21.3 J/(K·mol of atoms). The lowest gap in the spectrum runs from 368 to 400 cm⁻¹.", "The forces are those of its calculated antiferromagnetic order at 0 K.", "The dispersion's lines are in the reciprocal axes of the conventional cell, and run from Γ up to the wave that doubles the primitive cell. A point with * is interpolated, which is least sure for the lowest branches, and can make a real mode imaginary. At ζ = 0 the longitudinal modes have their shift for that direction. On a superlattice under 10 Å across, a low mode with * can be off by half or more, as one was in our test of HfVGe. A mode with * that lies below the lowest calculated one may be the interpolation's own error. The moments make some equivalent directions unlike. Each line is only one of those, and its indices don't say which.", "The remaining notes are on the crystal's structure and ground state.", "Without a U, the gap in r²SCAN of a compound with moments on an open d shell can be several times too narrow."]}, "run_times": {"this_property": ["Our DFT code, r²SCAN single point, 163 runs (spin-polarised): from 9 s (22 atoms, 72 k-points) to 86 s (44 atoms, 36 k-points) on 16 vCPUs, summing to 81 min.", "Our DFT code, PBEsol+U single point, 3 runs (22 atoms, spin-polarised): from 8 s (36 k-points) to 20 s (144 k-points) on 16 vCPUs (AMD EPYC), summing to 36 s.", "Our DFT code, PBEsol+U single point, 2 runs (22 atoms, 3×3×3 k-mesh, spin-polarised, light settings): 14 s each on 4 vCPUs (AMD EPYC).", "Our DFT code, PBEsol+U search for the lowest filling of the orbitals, 2 runs (22 atoms, 8 k-points, spin-polarised, light settings): 11 s each on 4 vCPUs (AMD EPYC).", "Our DFT code, PBEsol+U relaxation (22 atoms, 36 k-points, spin-polarised, 7 steps): 12 s on 16 vCPUs (AMD EPYC).", "Our DFT code, PBEsol+U single point with band energies, 3 runs (22 atoms, 144 k-points, spin-polarised): from 15 s (bands at 15 k-points) to 45 s (bands at 145 k-points) on 16 vCPUs (AMD EPYC), summing to 93 s.", "Our DFT code, PBEsol+U DFPT permittivity and Born charges with their ground state (22 atoms, 45 k-points, further k-points of its own for the field's response, spin-polarised): 64 s on 16 vCPUs (AMD EPYC).", "phonopy, phonon spectrum and thermal properties from given force constants (11 atoms): 4 s on 4 vCPUs (AMD EPYC).", "phonopy, phonon density of states from given force constants (11 atoms): 2 s on 4 vCPUs (AMD EPYC).", "phonopy, phonon dispersion from given force constants (11 atoms): 2 s on 4 vCPUs (AMD EPYC).", "Together these used 23 vCPU-hours."]}}